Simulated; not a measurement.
{"formula": "Rh3VS4", "space_group": "P-43m", "property": "orbital make-up of the electronic states", "method": {"name": "r²SCAN, with Löwdin's projections of the states", "program": "our DFT code", "known_error": "In our tests on 61 crystals, our DFT code and VASP agreed within 0.05 eV on a centre and 1 point on a share nine times in ten, but another choice of orbitals often changes a share by 10 to 60% of itself, and typically moves a centre by 0.1 eV, or by 0.3 for an early metal's d and 0.7 for a metal's p."}, "notes": ["Our DFT code projects the states on free atoms' orbitals, made orthogonal by Löwdin's method, and our own script averages over energy, so counts and shares are approximate.", "A shell's centre is the mean energy of the middle 80% of its filled states, over all its element's atoms, and its marks are the means around their 10% and 90% points. Its count includes its share of the bonds, so a formally empty shell has one too.", "Energies are from the Fermi level, and states are counted down to −12 eV, or −17 for V 3d and S 3p. A shell may have gaps between its marks, so its centre is a mean and needn't be a level. Weight in a distant band can pull a mark far out, and the centre too.", "Densities of states are of both spins, and are converged to about 5%, except beside narrow peaks and in dips. Those at the Fermi level are averaged over about 0.1 eV, so beside a steep edge they take in its tail.", "The rest of the states lies in shells that aren't named, such as most elements' outer s, or in no orbital, as between the atoms. Most metals' empty p shells aren't projected on, so their neighbours' counts and shares take in part of that weight."], "structure": {"cell": {"a": 5.461}, "sites": [["Rh", "3c", 0, 0.5, 0.5], ["V", "1b", 0.5, 0.5, 0.5], ["S", "4e", 0.2661, 0.2661, 0.2661]], "relaxed_in": "r²SCAN", "starting_structure": "a calculated one from the Alexandria database"}, "values": {"filled_shells": {"Rh 4d": {"electrons_per_atom": 8.1, "centre_eV": -2.83, "lower_mark_eV": -5.8, "upper_mark_eV": -0.8}, "V 3d": {"electrons_per_atom": 4.1, "centre_eV": -2.76, "lower_mark_eV": -7.1, "upper_mark_eV": -0.8}, "S 3p": {"electrons_per_atom": 4.3, "centre_eV": -5.06, "lower_mark_eV": -6.3, "upper_mark_eV": -2.0}}, "states_at_the_fermi_level_per_eV_per_atom": 0.33, "mean_states_per_eV_per_atom_in_ranges_from_the_fermi_level": {"−1.5 to 0 eV": 0.71, "−0.3 to 0 eV": 0.47, "0 to 0.3 eV": 0.42, "0 to 1.5 eV": 0.5}, "shares_at_the_fermi_level_percent": {"Rh 4d": 56, "S 3p": 23, "V 3d": 16, "the rest": 6}, "states_at_the_fermi_level_per_eV_per_atom_of_its_element": {"Rh 4d": 0.49, "V 3d": 0.41, "S 3p": 0.15}}, "ground_state": {"method": "r²SCAN", "program": "our DFT code", "energy_above_hull_meV_per_atom": 148, "magnetic_order": "none"}, "notes_on_the_results": {"notes": ["Within 1.5 eV of the Fermi level the density of states, per eV and atom and averaged over about 0.1 eV, is highest (1.48) at +0.65 eV. It stays above half of that from +0.53 to +0.78 eV. Within 1.5 eV of the Fermi level it is lowest (0.018) at the upper end of that range."]}, "run_times": {"this_property": ["Our DFT code, r²SCAN single point with density of states (8 atoms, 7×7×7 k-mesh, 12×12×12 k-mesh for the density of states): 32 s on 4 vCPUs (AMD EPYC)."]}}